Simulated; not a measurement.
{"material": "amorphous Si oxynitride with 35% N", "nominal_atomic_percent": {"N": 22.05, "O": 40.94, "Si": 37.01}, "how_its_cells_were_made": "The learned potential PET-MAD-S 1.6 cooled 6 melts of about 100 atoms (starting temperature 3900 to 4400 K) at 87 to 96 K/ps, with its pressure corrected to DFT's, to 45% of their starting temperature, and then to 300 K in a few ps. VASP, in r²SCAN+rVV10 without spin, then relaxed each glass's atoms and volume at 0 K. Springs kept the hot anions from pairing. So fast a quench leaves more disorder than a real glass has, and the composition may really crystallise or unmix.", "cell": "Number 1 of 6. One cell's values scatter about the glass's.", "atoms_in_the_cell": {"N": 22, "O": 41, "Si": 37}, "structure": {"method": "A learned potential's quench, last relaxed in r²SCAN+rVV10 by our DFT code.", "cubic_cell_side_angstrom": 10.86, "positions_angstrom": {"N": [[8.09, 4.0, 7.53], [2.06, 3.12, 9.62], [6.81, 6.96, 3.74], [10.53, 3.67, 9.13], [10.41, 8.99, 6.68], [1.88, 3.33, 4.2], [5.45, 6.6, 10.3], [7.91, 2.59, 5.03], [1.41, 7.3, 6.62], [3.69, 0.95, 10.34], [6.41, 10.36, 9.88], [6.58, 8.96, 1.64], [3.09, 7.87, 9.42], [4.17, 6.08, 7.42], [10.77, 10.61, 2.22], [3.19, 5.65, 5.15], [1.76, 0.54, 4.1], [3.98, 0.86, 5.56], [4.43, 10.04, 0.82], [9.78, 6.11, 7.06], [1.75, 4.31, 6.9], [7.64, 6.43, 1.24]], "O": [[5.22, 5.27, 1.93], [6.24, 2.02, 6.97], [7.11, 6.45, 6.65], [4.59, 9.78, 3.49], [7.83, 8.23, 10.19], [8.42, 0.57, 2.98], [5.91, 4.59, 5.26], [6.95, 4.12, 0.45], [0.19, 7.77, 9.04], [8.58, 0.05, 5.51], [8.93, 1.74, 7.61], [2.1, 9.94, 6.36], [7.94, 5.97, 9.22], [8.35, 8.33, 5.38], [5.09, 3.12, 9.73], [10.43, 3.53, 5.78], [1.98, 5.72, 2.64], [10.56, 1.9, 0.27], [7.32, 4.09, 2.95], [6.24, 0.71, 4.27], [1.12, 6.89, 0.35], [1.35, 10.79, 10.75], [1.66, 5.74, 8.81], [2.33, 9.86, 1.96], [0.74, 4.31, 0.81], [8.57, 5.29, 4.92], [3.79, 1.99, 7.86], [1.71, 1.77, 1.76], [8.91, 8.65, 2.68], [7.81, 9.57, 7.63], [1.4, 1.67, 6.43], [8.66, 10.36, 0.65], [5.3, 10.58, 7.52], [3.96, 1.6, 3.05], [1.0, 8.86, 4.2], [5.65, 8.18, 8.23], [7.91, 2.52, 9.77], [0.45, 5.61, 4.66], [4.19, 7.58, 1.83], [3.2, 5.42, 0.42], [6.13, 1.54, 0.62]], "Si": [[2.87, 10.58, 0.49], [10.12, 5.13, 5.65], [7.76, 2.51, 6.74], [9.14, 10.2, 2.19], [2.31, 0.52, 5.7], [5.23, 0.36, 10.78], [2.47, 5.95, 6.82], [6.5, 2.82, 10.54], [4.91, 9.03, 2.04], [6.8, 5.03, 1.76], [10.76, 7.49, 7.48], [1.25, 4.17, 8.51], [7.6, 6.97, 5.16], [4.69, 5.49, 5.88], [7.35, 4.11, 4.53], [1.61, 7.21, 9.67], [0.56, 0.77, 1.04], [1.25, 10.07, 3.14], [4.68, 0.47, 4.03], [8.17, 5.67, 7.67], [7.19, 6.75, 10.44], [1.17, 3.13, 5.79], [3.61, 2.37, 9.44], [1.94, 5.08, 4.08], [2.35, 1.92, 3.25], [4.52, 7.21, 8.9], [4.5, 6.29, 0.87], [0.56, 3.15, 10.55], [9.0, 3.01, 8.68], [7.36, 9.52, 0.17], [1.07, 8.8, 5.85], [7.53, 7.73, 2.42], [8.81, 9.53, 6.36], [6.33, 9.65, 8.33], [4.87, 1.17, 6.99], [7.81, 0.97, 4.4], [1.72, 5.58, 1.06]]}}, "density": {"method": "The volume that VASP's r²SCAN+rVV10 gave after the learned potential's quench.", "known_error": "It was 4% from the measured density (root mean square) in 45 oxide glasses and dense films.", "g_per_cm3": 2.6}, "thermal_conductivity": {"method": "Calculated by the harmonic theory of Allen and Feldman, in r²SCAN+rVV10 without spin, by our plane-wave PAW DFT code. That relaxed the cell's atoms again at its volume, to 0.003 eV/Å, and found its force constants by perturbation theory, at 500 eV and Γ. They were interpolated to 4×4×4 wavevectors, with the long-ranged forces of the Born charges. A mode's diffusivity sums its couplings to the others by the heat flux, and we gave that sum's delta function a Gaussian's standard deviation of 1.6 meV, which is four spacings of the lower half of the modes. The modes have Bose–Einstein statistics, and the structure is frozen at every temperature. Anharmonicity, the long free paths of sound waves, any electrons' heat and a film's interfaces are left out.", "known_error": "It usually reads low, and it failed its check on films. For about 55 bulk oxide glasses at room temperature, it gave a median 0.8 of the measured value, and 0.65 to 1.1 for eight in ten. About a quarter of those were measured as diffusivities, which we multiplied by our own heat capacities. For 19 oxide and nitride films the median was 0.8 too, but that range was 0.5 to 1.6, and it predicted the changes between one laboratory's films no better than assuming none. In–Zn and In–Ga–Zn oxides read 0.45 to 0.75, and no oxide of Hf or Zr could be checked. Other temperatures are nearly unchecked, and the cold values can be much lower still, as Si₃N₄'s was at 100 K.", "at_300_k_w_per_m_k": 1.04, "along_x_y_and_z_at_300_k_w_per_m_k": [1.05, 0.948, 1.11], "by_temperature_w_per_m_k": {"100 K": 0.426, "150 K": 0.647, "200 K": 0.814, "250 K": 0.94, "300 K": 1.04, "400 K": 1.17, "500 K": 1.25, "600 K": 1.31}}, "dielectric_response": {"method": "Perturbation theory in r²SCAN+rVV10 by our DFT code, on a shifted 2×2×2 mesh, with the ions' part from the harmonic modes at Γ. One soft mode can dominate that part in a cell.", "known_error": "These weren't themselves checked against measurements. In 356 oxide cells both constants were a median 2% above those of a method in VASP, whose static constant erred by about 25% against measured oxides. That one was 1.6 to 1.8 times too high for five of nine films with much La or Zr, and only 0.4 to 0.6 of the four highest measured constants, those of Nb₂O₅, SrTa₂O₆, LaLuO₃ and a bismuth borate.", "electronic_dielectric_constant": 2.81, "static_dielectric_constant": 5.64, "mean_born_charges_e": {"N": -2.1, "O": -1.78, "Si": 3.22}}, "run_times": ["r²SCAN+rVV10 relaxation, perturbation theory with a field and Allen–Feldman sums in our DFT code (100 atoms): 249 s on 16 vCPUs (AMD EPYC)."]}